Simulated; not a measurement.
{"formula": "BaCoCm2O5", "space_group": "Immm", "property": "band gap", "method": {"name": "HSE06, without phonons or spin–orbit coupling, but for the values that name the coupling", "program": "dft", "known_error": "We have no test on such magnets, and in our tests on four magnetic dioxides of actinides HSE06 missed the measured gap by 0.3 eV on average."}, "notes": ["Whether the gap is direct is judged in the zone of the magnetic cell, which is twice as large as the crystal's primitive cell and folds its bands.", "Excitations within a partly filled d shell can absorb light far below this gap.", "That is with the moments along c, and is only an estimate, since a magnet's band edges may be other states in the two methods.", "The remaining notes are on the crystal's structure and ground state.", "Nearly all the compounds of Cm from which the hull is built are copies of like elements' compounds, so a missing competing phase is likelier than usual.", "r²SCAN+U can choose the wrong magnetic order, or give one to a crystal that really has none."], "values": {"band_gap_eV": 3.07, "gap_type": "direct", "least_direct_gap_eV": 3.07, "band_gap_with_spin_orbit_eV": 2.98, "sizes_of_the_largest_moments_within_atomic_spheres_μB": {"Cm": 6.39, "Co": 2.49}}, "structure": {"cell": {"a": 3.808, "b": 5.908, "c": 11.769}, "sites": [["Ba", "2a", 0, 0, 0], ["Co", "2c", 0.5, 0.5, 0], ["Cm", "4j", 0.5, 0, 0.2958], ["O", "2d", 0.5, 0, 0.5], ["O", "8l", 0, 0.2421, 0.3536]], "relaxed_in": "r²SCAN+U (U = 2.3 eV on Co)", "starting_structure": "a guess, made by putting other elements into another crystal's structure, with its cell estimated from like compounds, by learned potentials and a fit to DFT's volumes"}, "ground_state": {"method": "r²SCAN+U", "program": "dft", "energy_above_hull_meV_per_atom": 0, "band_gap_eV": 2.22, "band_gap_with_spin_orbit_eV": 2.13, "magnetic_order": "antiferromagnetic"}, "notes_on_the_results": {"notes": ["The gap with spin–orbit coupling is HSE06's, less the 0.09 eV that the coupling takes from the gap in r²SCAN+U on this structure."]}, "run_times": {"this_property": ["HSE06 single point with band energies (18 atoms, 30 k-points, bands at 4 k-points, spin-polarised): 7.7 min on 16 vCPUs (Intel Xeon)."]}}